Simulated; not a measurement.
{"conductor": "AuAl2 (fluorite)", "space_group": "Fm-3m (225)", "shape": "a free-standing wire along [100]", "atoms_in_the_bare_cut's_repeat": "Al12Au6", "nominal_diameter_nm_at_r²SCAN's_lattice": 0.83, "series": ["The wires of AuAl2 (fluorite) along [100]", "Conductors' bare wires of about 0.8 nm in diameter"], "about": "The ballistic conductance counts the channels that are open along the current, with the atoms at rest. It's the most that this perfect periodic structure could pass, with ideal contacts, and isn't a resistivity: a real line conducts far less once it's longer than a mean free path, and roughness can scatter its surface's states most.", "method": "Plane-wave PAW DFT in VASP, in r²SCAN, PBEsol, RPBE and PBEsol+SOC, at 450 eV, with the datasets Al and Au, about 11 Å of vacuum and no dipole correction. The structure is r²SCAN's, and in PBEsol and RPBE it's scaled evenly to that method's own bulk volume, without being relaxed again. PBEsol+SOC adds spin–orbit coupling to PBEsol's converged potential, without further self-consistency. The self-consistent run, which gives the work function, has a Gaussian smearing of 0.06 eV, and k-points that span 60 Å or more. In its fixed potential we took the bands and their slopes at 33 k-points in r²SCAN, on a mesh that is 3 times as fine near the Fermi level. Our own script then continued each level linearly across its cell of that mesh, found the chemical potential at 300 K, and averaged the number of open channels over the electrons' energies. The bulk's values are calculated likewise, along the same direction. The nominal diameter and cross-section are those of a cylinder that holds the conductor's atoms at the bulk's mean volume for an atom. The excess energy is at 0 K, over as much of the bulk crystal as its atoms make. 1 fΩ m² is 10⁻¹⁵ Ω m², and one quantum is 77.5 µS.", "structure_found_by": "Of the round cuts of about this diameter through the crystal, we took the one that breaks the fewest bonds for its girth and keeps near the formula, by a count of bonds and not by DFT. It keeps r²SCAN's bulk lattice along its axis, in the shortest repeat. PBEsol relaxed all its atoms, both as cut and from a shaken start with no symmetry. The shaken one ended no lower, to within 7 meV, so r²SCAN then relaxed the other. Longer repeats and other packings weren't searched, so it needn't be the lowest form, and a real wire might reconstruct or break up. r²SCAN's relaxation has 0.1 eV of smearing, and k-points that span 80 Å or more. With those it also tried a start with parallel moments and one with mixed signs. No moment of 0.1 μB stayed that lowers the cell by 3 meV, so the final runs start with no spin. r²SCAN was also searched again with its final run's settings, from parallel and mixed moments, and the lowest settled state is taken if it's over 3 meV lower, in that method alone and with no further relaxation.", "tests": "Our sums gave free electrons' exact conductance within 1% in one, two and three dimensions, but they can miscount at a node or a small gap, usually upwards, unless the mesh there is very fine. Several metals' bulk conductances are within about 1% of those that a second code, our DFT code, gave by another method, and CoSi's and CuAl2's within 3%. A finer mesh moved most tested bulks' by at most about 1%. In six wires, of Cu, Ru, Mo, NiAl, CoSi and NbAs, a cutoff of 600 eV, 5 Å more vacuum or denser k-points in the self-consistent run moved r²SCAN's conductance by at most 1.3%, its excess energy by 0.2% and its work function by 0.09 eV (2%). Two other settings matter more. ", "lab_check": "The conductance hasn't been checked against measurements. The work functions missed our check, on 24 clean faces of ten elements, in films of 1.5 nm or more, against Derry, Kern and Worth's recommended values (as arXiv:1902.07811 quotes them). On average r²SCAN's were 0.28 eV (5.9%) off, PBEsol's 0.20 eV (4.2%) and RPBE's 0.41 eV (8.7%), mostly too low, where our mark was 5%. Their changes between faces were 38 to 43% off, against a mark of 35%, though about 89% had the right sign.", "results": {"r²SCAN": {"ballistic_conductance_along": {"[100]": {"in_quanta_of_2e2_over_h": 3.29, "per_area_of_the_cross_section_per_fOhm_m2": 0.472, "the_bulk's_per_fOhm_m2": 0.734, "over_the_bulk's": 0.643, "quanta_with_the_chemical_potential_shifted_by_eV": {"-0.2": 3.9, "-0.1": 3.87, "+0.1": 4.77, "+0.2": 6.09}, "conductivity_over_the_bulk's_if_all_states_had_one_lifetime": 0.344}}, "density_of_states_at_the_chemical_potential_per_eV_and_atom_of_the_conductor": 0.361, "the_bulk's_density_of_states": 0.292, "work_function_eV": 4.2, "excess_energy_eV_per_atom": 0.822, "excess_energy_per_nominal_surface_J_m2": 1.51}, "PBEsol": {"lengths_scaled_by": 0.9993, "ballistic_conductance_along": {"[100]": {"in_quanta_of_2e2_over_h": 3.54, "per_area_of_the_cross_section_per_fOhm_m2": 0.508, "the_bulk's_per_fOhm_m2": 0.742, "over_the_bulk's": 0.684, "quanta_with_the_chemical_potential_shifted_by_eV": {"-0.2": 3.72, "-0.1": 3.83, "+0.1": 5.08, "+0.2": 6.47}, "conductivity_over_the_bulk's_if_all_states_had_one_lifetime": 0.343}}, "density_of_states_at_the_chemical_potential_per_eV_and_atom_of_the_conductor": 0.48, "the_bulk's_density_of_states": 0.302, "work_function_eV": 4.21, "excess_energy_eV_per_atom": 0.825, "excess_energy_per_nominal_surface_J_m2": 1.52}, "RPBE": {"lengths_scaled_by": 1.015, "ballistic_conductance_along": {"[100]": {"in_quanta_of_2e2_over_h": 3.58, "per_area_of_the_cross_section_per_fOhm_m2": 0.498, "the_bulk's_per_fOhm_m2": 0.727, "over_the_bulk's": 0.685, "quanta_with_the_chemical_potential_shifted_by_eV": {"-0.2": 3.54, "-0.1": 3.8, "+0.1": 4.98, "+0.2": 5.6}, "conductivity_over_the_bulk's_if_all_states_had_one_lifetime": 0.346}}, "density_of_states_at_the_chemical_potential_per_eV_and_atom_of_the_conductor": 0.511, "the_bulk's_density_of_states": 0.309, "work_function_eV": 4.07, "excess_energy_eV_per_atom": 0.642, "excess_energy_per_nominal_surface_J_m2": 1.15}, "PBEsol+SOC": {"lengths_scaled_by": 0.9993, "ballistic_conductance_along": {"[100]": {"in_quanta_of_2e2_over_h": 3.29, "per_area_of_the_cross_section_per_fOhm_m2": 0.472, "the_bulk's_per_fOhm_m2": 0.661, "over_the_bulk's": 0.713, "quanta_with_the_chemical_potential_shifted_by_eV": {"-0.2": 3.18, "-0.1": 3.81, "+0.1": 4.2, "+0.2": 4.19}, "conductivity_over_the_bulk's_if_all_states_had_one_lifetime": 0.368}}, "density_of_states_at_the_chemical_potential_per_eV_and_atom_of_the_conductor": 0.374, "the_bulk's_density_of_states": 0.302}}, "agreement_on_the_conductance_per_area": {"[100]": {"range_across_methods_as_percent_of_their_mean": 7, "it_is": "below the bulk's in every method"}}, "inside_the_wire": {"about": "In r²SCAN. The shares of the conductance along [100] weigh each state by its projections on the atoms' spheres, which favour d orbitals.", "a_bond_joins_atoms_of_the_ideal_cut_within_A": 3.12, "percent_of_the_bulk's_bonds_lost": 31, "mean_change_in_a_bond's_length_percent": -0.9, "widest_distance_across_between_nuclei_A": 7.1, "percent_of_atoms_that_lost_a_bond": 83, "percent_of_the_conductance_on_those": 81}, "structure_in_r²SCAN": {"repeat_A": [[6.0043, 0.0, 0.0]], "currents'_directions": {"[100]": [1.0, 0.0, 0.0]}, "atoms_A": [["Au", 0.0, 3.677, 8.184], ["Al", 4.433, 5.669, 8.184], ["Al", 1.572, 5.669, 8.184], ["Al", 4.603, 3.651, 5.972], ["Al", 4.603, 3.651, 10.396], ["Al", 1.401, 3.651, 5.972], ["Al", 1.401, 3.651, 10.396], ["Au", 3.002, 5.661, 10.339], ["Au", 3.002, 5.661, 6.029], ["Al", 1.357, 1.387, 8.184], ["Al", 4.647, 1.387, 8.184], ["Au", 3.002, 1.725, 6.315], ["Au", 0.0, 7.756, 8.184], ["Au", 3.002, 1.725, 10.052], ["Al", 1.361, 7.532, 10.328], ["Al", 4.643, 7.532, 6.04], ["Al", 4.643, 7.532, 10.328], ["Al", 1.361, 7.532, 6.04]]}, "run_times": ["r²SCAN relaxation of a bulk crystal, in VASP, 2 runs (3 atoms): 28 to 55 s each on 16 vCPUs (AMD EPYC, Intel Xeon).", "r²SCAN bands of a bulk crystal, in VASP (3 atoms): 250 s on 32 vCPUs (AMD EPYC).", "PBEsol relaxation of a bulk crystal, in VASP, 2 runs (3 atoms): 12 to 22 s each on 16 vCPUs (AMD EPYC, Intel Xeon).", "PBEsol bands of a bulk crystal, in VASP (3 atoms): 193 s on 32 vCPUs (AMD EPYC).", "RPBE relaxation of a bulk crystal, in VASP, 2 runs (3 atoms): 10 to 20 s each on 16 vCPUs (Intel Xeon).", "RPBE bands of a bulk crystal, in VASP (3 atoms): 157 s on 32 vCPUs (AMD EPYC).", "PBEsol bands with spin–orbit coupling of a bulk crystal, in VASP (3 atoms): 761 s on 32 vCPUs (Intel Xeon).", "PBEsol relaxation of a wire, in VASP, 2 runs (18 atoms): 199 to 212 s each on 32 vCPUs (AMD EPYC).", "r²SCAN relaxation of a wire, in VASP (18 atoms): 315 s on 32 vCPUs (AMD EPYC).", "r²SCAN single point of a wire, in VASP, 4 runs (18 atoms): 272 to 511 s each on 32 vCPUs (AMD EPYC, Intel Xeon).", "r²SCAN bands of a wire, in VASP (18 atoms): 829 s on 32 vCPUs (AMD EPYC).", "r²SCAN single point of a bulk crystal, in VASP (3 atoms): 64 s on 16 vCPUs (Intel Xeon).", "PBEsol bands of a wire, in VASP (18 atoms): 410 s on 32 vCPUs (AMD EPYC).", "PBEsol single point of a bulk crystal, in VASP (3 atoms): 27 s on 16 vCPUs (AMD EPYC).", "RPBE bands of a wire, in VASP (18 atoms): 337 s on 32 vCPUs (AMD EPYC).", "RPBE single point of a bulk crystal, in VASP (3 atoms): 20 s on 16 vCPUs (Intel Xeon).", "PBEsol bands with spin–orbit coupling of a wire, in VASP (18 atoms): 1,596 s on 32 vCPUs (AMD EPYC)."]}